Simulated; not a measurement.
{"formula": "C13H8Cl2O", "space_group": "C2/c", "property": "band gap", "method": {"name": "HSE06, without phonons or spin–orbit coupling, but for the values that name the coupling", "program": "dft", "known_error": ""}, "notes": ["Coordinates of k are in the reciprocal axes of the conventional cell."], "structure": {"cell": {"a": 24.245, "b": 5.984, "c": 7.226, "beta": 97.33}, "sites": [["C", "4e", 0, 0.0118, 0.25], ["C", "8f", 0.0531, 0.1371, 0.2922], ["C", "8f", 0.0549, 0.3495, 0.3726], ["C", "8f", 0.1031, 0.0362, 0.2589], ["C", "8f", 0.1047, 0.4622, 0.4161], ["C", "8f", 0.1533, 0.1478, 0.2991], ["C", "8f", 0.1534, 0.3615, 0.3761], ["H", "8f", 0.017, 0.4291, 0.4016], ["H", "8f", 0.1019, 0.1295, 0.6978], ["H", "8f", 0.1056, 0.3726, 0.9773], ["H", "8f", 0.1918, 0.0722, 0.2698], ["O", "4e", 0, 0.8068, 0.25], ["Cl", "8f", 0.2149, 0.4891, 0.9183]], "relaxed_in": "r²SCAN+rVV10", "starting_structure": "a measured one from the Crystallography Open Database"}, "values": {"band_gap_eV": 3.74, "gap_type": "indirect, but nearly direct", "valence_top_at": "Γ", "conduction_bottom_at": "zone-boundary point k = (1, 0, 0)", "least_direct_gap_eV": 3.77, "least_direct_gap_at": "Γ", "band_gap_with_spin_orbit_eV": 3.74}, "ground_state": {"method": "r²SCAN+rVV10", "program": "dft", "energy_above_hull_meV_per_atom": 220, "band_gap_eV": 2.93, "magnetic_order": "none"}, "notes_on_the_results": {"notes": ["At their nearest, the two edges' k-points lie 0.26 Å⁻¹ apart.", "Spin–orbit coupling doesn't change the gap in r²SCAN on this structure, and so is taken not to change HSE06's."]}, "run_times": {"this_property": ["HSE06 single point with band energies (48 atoms, 25 k-points, bands at 5 k-points): 22 s on 16 vCPUs (AMD EPYC).", "r²SCAN single point, 2 runs (48 atoms): 12 s (100 k-points) and 16 s (25 k-points) on 16 vCPUs.", "r²SCAN single point with band energies, 2 runs (48 atoms, 25 k-points): 7 s (bands at 12 k-points) and 15 s (bands at 55 k-points) on 16 vCPUs (AMD EPYC).", "r²SCAN+SOC single point with band energies (48 atoms, 25 k-points, with a search for the band edges over many further k-points): 17 s on 16 vCPUs (AMD EPYC).", "Together these used 24 vCPU-minutes.", "Of these, the runs added for a study of the band edges with spin–orbit coupling (methods run: r²SCAN, r²SCAN+SOC) used 18 vCPU-minutes.", "A calculation may also rest on runs that weren't added for it."]}}